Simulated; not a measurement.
{"formula": "Sb2Te3", "space_group": "R-3m", "property": "point defect", "of": {"defect": "interstitial W"}, "method": {"name": "r²SCAN+rVV10 supercell at one k-point, searched from several starting structures in PBEsol, corrected for its size, and set against HSE06's band edges, with the energies of the states that are stable or nearly so from a larger supercell of 95 atoms", "program": "VASP 6.6.1, with our DFT code for the band edges and the permittivity, and pydefect 0.10.1 for the correction", "known_error": "Twenty-nine levels of Ti to Cu, nearly all in tetrahedral semiconductors, were 0.2 eV from measured ones on average, but both in gaps of over 3.5 eV were 0.8 too high; formation energies were 0.5 eV off for Schottky and Frenkel pairs, nearly all in halides, and a like calculation of neutral oxygen vacancies was 0.8 eV off; those tests had no larger supercell and no 4d or 5d guest. This method failed a later check on impurities in Ge, which was that check's only host with a gap under 1 eV. It missed 7 of 21 measured levels, and we allowed at most a fifth. With each missed one put at a band edge, it was off by 24% of the gap on average, and a guess of mid-gap by 23%. That leaves out 9 more, which it hadn't settled or hadn't been run for."}, "notes": ["Where W has a partly filled d or f shell, its levels are less sure, since r²SCAN misplaces such a shell.", "Spin–orbit coupling is left out, though it is strong in the 5d shell of W, so any level or spin that involves that shell is less sure.", "The remaining notes are on the crystal's structure and ground state.", "The ground state's two gaps alone don't show whether spin–orbit coupling has inverted the bands.", "Without spin–orbit coupling, a narrow gap in r²SCAN+rVV10 of a compound of Sb, Te, Hg or Tl can be too wide as well as too narrow.", "With spin–orbit coupling a gap in r²SCAN+rVV10 is usually too narrow, unless the bands are inverted, so it needn't be nearer the real one than the gap without."], "caution": "Some of these results are doubtful; see the notes after them.", "structure": {"cell": {"a": 4.284, "c": 30.999}, "sites": [["Sb", "6c", 0, 0, 0.3971], ["Te", "3a", 0, 0, 0], ["Te", "6c", 0, 0, 0.2148]], "relaxed_in": "r²SCAN+rVV10", "starting_structure": "a measured one from the Crystallography Open Database"}, "values": {"host_band_gap_eV": 0.43, "stable_charges": [2, 1], "further_charges_may_be_stable": true, "transition_levels": [{"charges": "+2/+1", "above_valence_band_eV": null, "below_conduction_band_eV": null}], "formation_energy_with_fermi_level_at_valence_band_top_eV": {"+4": 2.93, "+3": 2.81, "+2": 2.63, "+1": null}, "formation_energy_with_fermi_level_in_mid_gap_eV": 3.06, "growth_for_these_energies": {"favours_the_defect": "most", "chemical_potentials_from_elements_at_0_K_eV": {"W": 0.0}, "in_equilibrium_with": ["elemental W"]}, "unpaired_electrons": {"+2": 2}}, "ground_state": {"method": "r²SCAN+rVV10", "program": "our DFT code", "energy_above_hull_meV_per_atom": 0, "magnetic_order": "none"}, "notes_on_the_results": {"notes": ["Charges from +4 to +2 were calculated, in a supercell of 50 atoms whose images lie 11.3 Å apart. There, at one mean-value k-point, away from Γ, VASP relaxed 14 defect structures with PBEsol, and then, with r²SCAN+rVV10, the best at each charge that the defect held. A relaxation stops, often at its first step in the second functional, once it is predicted to gain under 4 meV more in the first or 8 meV in the second, and that gain is counted. One that runs out of steps may have up to 50 meV left. The size correction (after Kumagai and Oba) uses a static permittivity of 26 to over 200 by axis, from our DFT code's perturbation theory with r²SCAN. That functional gives this crystal a direct gap of only 0.31 eV, so the permittivity is a rough one, from a coarse k-mesh that avoids the points of high symmetry.", "Aligned by the mean electrostatic potential, HSE06's valence-band top lies 0.12 eV below r²SCAN+rVV10's, and its conduction-band bottom 0.04 eV above r²SCAN+rVV10's, whose gap is 0.28 eV with the supercell's settings. These values leave out spin–orbit coupling, which narrows the ground state's gap by 0.20 eV. Unless it is said below, a deep level stays put while those edges move, so its depth changes by that edge's shift.", "With r²SCAN+rVV10, VASP also relaxed the states that are stable or nearly so in a larger supercell, of 95 atoms whose images lie 14.9 Å apart, and corrected them likewise. That changed their energies by +0.20 eV at +4, −0.10 eV at +3 and −0.13 eV at +2. The results include those changes, while the structures and any other state's energy are the first cell's. Counting from the valence-band top, the first cell alone gave (+4/+2) at 0.01 eV; (+2/+1) not settled; (+1/0) not settled. A still larger cell might move the formation energy by up to as much again, either way.", "The level (+2/+1) isn't given: a further electron may well be held like the one before it, but this method can't show how deeply. It isn't known whether the defect can turn negative.", "At a charge of +2, with two unpaired electrons and 76% of the atoms' spin on one W, it has 1 Sb at 2.75 Å and 6 Te at 2.78 to 2.97 Å.", "At a charge of +4 it or the atoms near it can rearrange, but the best such structure that was found misses being stable by 0.30 eV where it comes nearest: it has 5 Te at 2.52 to 2.85 Å and 1 Sb at 2.82 Å.", "Whether a charge more negative than +1 is stable isn't known, since that turns on an energy that this method can't give.", "These numbers aren't settled, and are only for information. With the Fermi level at the valence-band top, the formation energy came out at 3.06 eV or less at a charge of +1 and 3.49 eV or less at 0. A bound isn't a run's energy, but that of the next charge with a weakly bound carrier added.", "At a charge of +3, where it isn't stable, the last carriers may be the band's own, which only so small a cell holds near the defect. Each charge's spin was chosen at a k-point that splits degenerate levels, and in PBEsol unless another came close there, so a higher one may be the true one. Only its likeliest places were calculated, so a lower one may have been missed. Only the nearest neighbours are listed, so longer bonds may be left out.", "This defect has settled charges or levels only in r²SCAN+rVV10, so no other functional confirms them.", "The remaining notes are on the crystal's structure and ground state.", "Learned potentials relaxed some other structures of this formula and put them higher, and DFT didn't calculate them, so one may still be lower."]}, "run_times": {"this_property": ["Our DFT code, r²SCAN single point, 2 runs (5 atoms): 3 s (64 k-points) and 5 s (338 k-points) on 4 vCPUs (AMD EPYC 9R45).", "Our DFT code, r²SCAN single point with band energies (5 atoms, 169 k-points, bands at 88 k-points): 3 s on 16 vCPUs (Intel Xeon).", "Our DFT code, r²SCAN single point with band energies, 4 runs (5 atoms): from 3 s (121 k-points, bands at 4 k-points) to 5 s (169 k-points, bands at 23 k-points) on 4 vCPUs, summing to 16 s.", "Our DFT code, HSE06 single point with band energies (5 atoms, 100 k-points, bands at 8 k-points): 64 s on 16 vCPUs (AMD EPYC).", "Our DFT code, r²SCAN DFPT permittivity and Born charges with their ground state (5 atoms, 50 k-points): 73 s on 4 vCPUs (AMD EPYC).", "Our DFT code, r²SCAN DFPT Γ-point phonons with their ground state (5 atoms, 50 k-points): 2.5 min on 4 vCPUs (AMD EPYC).", "pydefect, finite-size charge corrections, 21 runs: 2 to 5 s each on 4 vCPUs (AMD EPYC), summing to 75 s.", "Its runs, timed or not, include those on the perfect crystal, and any on an element, but not those behind its hull of competing phases."]}}